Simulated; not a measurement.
{"formula": "YP5O14", "space_group": "C2/c", "property": "point defect", "of": {"defect": "interstitial O"}, "method": {"name": "HSE06 supercell at one k-point, with the atoms held where r²SCAN left them after a search in PBEsol, and corrected for its size", "program": "VASP 6.6.1, with our DFT code for the band gap and the permittivities, and pydefect 0.10.1 for the correction"}, "notes": ["Charges from +2 to −2 were calculated, in a supercell of 80 atoms whose images lie 9.1 Å apart. There, at one mean-value k-point, away from Γ, VASP relaxed 16 defect structures with PBEsol, and then, with r²SCAN, the best at each charge that the defect held. A relaxation stops, often at its first step in the second functional, once it is predicted to gain under 4 meV more in the first or 8 meV in the second, and that gain is counted. One that runs out of steps may have up to 50 meV left. The size correction (after Kumagai and Oba) uses a static permittivity of 5.6 to 6.1 by axis.", "Each charge's spin was chosen at a k-point that splits degenerate levels, and in PBEsol unless another came close there, so a higher one may be the true one. Only its likeliest places were calculated, so a lower one may have been missed. Only the nearest neighbours are listed, so longer bonds may be left out.", "The remaining notes are on the crystal's structure and ground state.", "The gap in r²SCAN is typically 20 to 30% too narrow, by our tests."], "caution": "Some of these results are doubtful; see the notes after them.", "structure": {"cell": {"a": 12.919, "b": 12.791, "c": 12.467, "beta": 91.43}, "sites": [["Y", "4e", 0, 0.0201, 0.25], ["Y", "4e", 0, 0.4684, 0.25], ["P", "8f", 0.0239, 0.3486, 0.5336], ["P", "8f", 0.146, 0.034, 0.9996], ["P", "8f", 0.1488, 0.1683, 0.6029], ["P", "8f", 0.1779, 0.2483, 0.2605], ["P", "8f", 0.1823, 0.3632, 0.8906], ["O", "8f", 0.0239, 0.3983, 0.4273], ["O", "8f", 0.0602, 0.4028, 0.6327], ["O", "8f", 0.0769, 0.0655, 0.087], ["O", "8f", 0.0855, 0.2393, 0.5223], ["O", "8f", 0.0899, 0.1287, 0.693], ["O", "8f", 0.0918, 0.3019, 0.9437], ["O", "8f", 0.113, 0.038, 0.8863], ["O", "8f", 0.1161, 0.1549, 0.2844], ["O", "8f", 0.1291, 0.3491, 0.2322], ["O", "8f", 0.1527, 0.4516, 0.8219], ["O", "8f", 0.1935, 0.0822, 0.5273], ["O", "8f", 0.2419, 0.2731, 0.8348], ["O", "8f", 0.2441, 0.2375, 0.636], ["O", "8f", 0.2496, 0.3966, 0.9916]], "relaxed_in": "r²SCAN", "starting_structure": "a calculated one from the Materials Project"}, "values": {"host_band_gap_eV": 7.5, "stable_charges": [2, 1, 0, -2], "further_charges_may_be_stable": true, "transition_levels": [{"charges": "+2/+1", "above_valence_band_eV": 0.16, "below_conduction_band_eV": 7.34}, {"charges": "+1/0", "above_valence_band_eV": 1.89, "below_conduction_band_eV": 5.61}, {"charges": "0/-2", "above_valence_band_eV": 2.79, "below_conduction_band_eV": 4.7}]}, "ground_state": {"method": "r²SCAN", "program": "our DFT code", "energy_above_hull_meV_per_atom": 0, "magnetic_order": "none"}, "notes_on_the_results": {"notes": ["VASP then ran HSE06 on five of the defect's structures and on the perfect cell, with the atoms held. Those are the states that were stable in r²SCAN or might become so, and the hybrid hasn't tested any other charge. The valence-band top is the perfect cell's highest level, moved by r²SCAN's step from its k-point to the true top, and the gap of 7.5 eV is HSE06's by our DFT code.", "As the Fermi level rises through the gap, the defect's charge goes from +2 to +1, then 0, then −2. (+2/+1) lies 0.16 eV above the valence-band top and 7.34 eV below the conduction-band bottom. (+1/0) lies 1.89 eV above the valence-band top and 5.61 eV below the conduction-band bottom. (0/−2) lies 2.79 eV above the valence-band top and 4.70 eV below the conduction-band bottom. It takes more than one electron at once, but there the charge −1 lies 0.07 eV higher, so near that a negative U isn't shown.", "Counting from the valence-band top, the study from r²SCAN's energies, in the same gap, has (+2/+1) at 0.16 eV; (+1/0) at 1.88 eV; (0/−1) at 2.51 eV; (−1/−2) at 2.87 eV.", "At a charge of −2, it has 1 P at 1.48 Å, and one P atom has moved 1.2 Å towards it. At a charge of 0, it has 1 O at 1.55 Å and 1 P at 1.69 Å. At a charge of +1, with one unpaired electron and 82% of the atoms' spin on one O, it has 1 O at 1.39 Å. At a charge of +2, it has 2 O at 1.44 to 1.54 Å.", "At a charge of +2, HSE06 leaves a force of 1.6 eV/Å, net of any in the perfect cell, on an atom, so that state might gain up to some tenths of an eV by relaxing.", "That near the valence-band top, and at so high a charge, (+2/+1) may not lie in the gap at all, given the error of the correction for the cell's size.", "In the study in r²SCAN, the last hole at a charge of +2 is bound hardly more deeply, if at all, than one that traps itself in the perfect crystal, which gains 1.08 eV with its self-interaction avoided. So it may belong or pass to the host, and that charge may not be stable. HSE06 often makes so wide a gap too narrow, by a few tenths of an eV or, in the widest, by over 2 eV, so levels may lie further from one edge or both than is given, and one just inside the true gap may be missed."], "on_the_method": {"known_error": "This sort of defect wasn't checked systematically, but donors' levels deeper than 0.1 eV were 0.3 eV from measured ones on average, and anion vacancies' 0.5 eV."}}, "run_times": {"this_property": ["Our DFT code, r²SCAN single point (80 atoms, 12 k-points): 15 s on 16 vCPUs (AMD EPYC).", "Our DFT code, HSE06 single point with band energies (80 atoms, 9 k-points, bands at 1 k-point): 5.8 min on 32 vCPUs (AMD EPYC).", "Our DFT code, r²SCAN single point with band energies (80 atoms, 30 k-points, bands at 4 k-points): 22 s on 16 vCPUs (AMD EPYC).", "Our DFT code, r²SCAN DFPT Γ-point phonons, permittivity and Born charges with their ground state (80 atoms, 12 k-points, further k-points of its own for the field's response): 7.9 min on 16 vCPUs (AMD EPYC).", "pydefect, finite-size charge corrections, 19 runs: 2 to 3 s each on 4 vCPUs, summing to 42 s.", "Its runs, timed or not, include those on the perfect crystal, and the semilocal search for the defect's structures."]}}